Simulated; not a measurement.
{"formula": "Cu3POSe3", "space_group": "Cm", "property": "Pockels effect", "method": {"name": "r²SCAN perturbation theory for χ⁽²⁾, the Raman tensors, the Born charges and the vibrations at Γ, in a clamped cell at 0 K and at low optical frequency", "program": "The DFT code, with our own scripts for combining those by Veithen, Gonze and Ghosez's formula", "known_error": "In our tests on three crystals whose gaps in r²SCAN are under 1.5 eV, CdSe's r was 0.9 times the measured one, GaAs's 1.4 times, and CuCl's had the wrong sign."}, "notes": ["r is in Voigt's notation, with x along a, y along b and z normal to both. Symmetry gives the entries that aren't listed, and all change sign in the inverted crystal.", "Each largest value is over all polarisations of the light and directions of the field. The field's sense, which isn't given, is the one that makes r positive, and its parts' signs follow that.", "A field E changes the refractive index n by −n³rE/2.", "Copper's filled 3d levels lie too high in r²SCAN, which often makes the gap far too narrow, so the electrons' response may be several times too large.", "A direction in square brackets is a lattice vector's.", "The electrons' and the ions' parts are given for the six largest entries only.", "The remaining notes are on the crystal's structure and ground state.", "r²SCAN binds monovalent Cu in oxides too weakly against divalent Cu and the metal, by about 0.1 eV for each Cu atom in our test against measurement. So it makes Cu₂O unstable against CuO and Cu, though the real one is stable.", "r²SCAN puts Cu's and Ag's filled d levels too high, so such a compound's gap is typically 0.6 to 1.1 eV too narrow, and can close."], "values": {"largest_r_pm_per_V": 8.86, "largest_n3r_pm_per_V": 219, "largest_n3r_over_the_permittivity_along_the_field_pm_per_V": 21.6, "of_the_largest_r": {"light_polarised": "along [101]", "field": "along [101]", "electrons_part_pm_per_V": 8.2, "ions_part_pm_per_V": 0.65, "clamped_permittivity_along_the_field": 10.3, "vibrations_that_give_most": [{"frequency_cm-1": 179, "part_pm_per_V": 0.62, "kinetic_energy": "76% on Se and 20% on Cu"}, {"frequency_cm-1": 241, "part_pm_per_V": 0.47, "kinetic_energy": "44% on Se, 36% on O and 14% on Cu"}, {"frequency_cm-1": 292, "part_pm_per_V": -0.33, "kinetic_energy": "39% on P, 36% on O and 22% on Se"}]}, "of_the_largest_n3r_over_the_permittivity": {"light_polarised": "at θ = 38° from z and φ = 0° from x", "field": "at θ = 51° from z and φ = 0° from x", "refractive_index": 2.92, "r_pm_per_V": 8.71, "electrons_part_pm_per_V": 8.05, "ions_part_pm_per_V": 0.66, "clamped_permittivity_along_the_field": 10.1, "vibrations_that_give_most": [{"frequency_cm-1": 179, "part_pm_per_V": 0.57, "kinetic_energy": "76% on Se and 20% on Cu"}, {"frequency_cm-1": 241, "part_pm_per_V": 0.47, "kinetic_energy": "44% on Se, 36% on O and 14% on Cu"}]}, "r_pm_per_V": {"r31": -6.86, "r53": -6.79, "r11": -2.96, "r23": -1.26, "r42": 1.14, "r13": -1.04, "r33": 0.78, "r21": 0.6, "r51": -0.58, "r62": -0.51}, "electrons_parts_pm_per_V": {"r31": -5.25, "r53": -5.58, "r11": -3.57, "r23": -1.04, "r42": -1.32, "r13": -0.78}, "ions_parts_pm_per_V": {"r31": -1.61, "r53": -1.21, "r11": 0.61, "r23": -0.22, "r42": 2.46, "r13": -0.26}, "refractive_indices_for_light_polarised": {"at θ = 66° from z and φ = 180° from x": 2.796, "at θ = 24° from z and φ = 0° from x": 2.927, "along b": 3.259}}, "structure": {"cell": {"a": 8.215, "b": 7.454, "c": 6.353, "beta": 129.07}, "sites": [["Cu", "2a", 0, 0, 0], ["Cu", "4b", 0.1694, 0.282, 0.5932], ["P", "2a", 0.6441, 0, 0.1264], ["O", "2a", 0.5835, 0, 0.31], ["Se", "2a", 0.9981, 0, 0.364], ["Se", "4b", 0.0346, 0.264, 0.8372]], "relaxed_in": "r²SCAN", "starting_structure": "a calculated one from the Open Quantum Materials Database"}, "ground_state": {"method": "r²SCAN", "program": "dft", "energy_above_hull_meV_per_atom": 122, "magnetic_order": "none"}, "notes_on_the_results": {"notes": ["The electrons' response keeps r²SCAN's own gap, which is about 0.5 eV on its k-mesh, though a mesh can miss the band edges. The cell is clamped, as above its acoustic resonances, so the part that a piezoelectric strain adds is left out.", "The product n³r is largest for about the same light and field as r."]}, "run_times": {"this_property": ["r²SCAN DFPT Raman tensors and χ⁽²⁾ with their ground state (8 atoms, 4×4×4 k-mesh, 448-point k-mesh for the density and further k-points of its own for the field's response): 4.7 min on 16 vCPUs (AMD EPYC).", "r²SCAN DFPT Γ-point phonons, permittivity and Born charges with their ground state (8 atoms, 252 k-points, further k-points of its own for the field's response): 2.5 min on 16 vCPUs (AMD EPYC).", "Together these used 1.9 vCPU-hours."]}}